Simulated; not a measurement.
{"formula": "Ti2FeAu", "space_group": "P4/mmm", "property": "relaxed structure and formation energy", "method": {"name": "r²SCAN", "program": "our DFT code", "known_error": "On magnetic metals in our tests, it missed measured formation enthalpies by 0.08 eV per atom and volumes by 2% on average. Its competing phases and elements may have used any of our builds. Put on one zero, their energies agreed within 0.13 meV per atom in nine of ten, but about one magnetic run in fifty ended in another state."}, "notes": ["A learned potential took the relaxation's first steps, and DFT finished it. No distortion of lower symmetry was looked for, except any that an order of spins or orbitals brings, so the crystal may be unstable against one.", "The values with spin–orbit coupling rest on a further run, with no atom moved and the spins started along c. All the others leave it out. In our tests on six compounds, our DFT code and VASP differed by 0.01 eV per atom on average in the coupling's effect on the formation energy.", "The hull is built from a list of measured and predicted phases of these elements, in the same method. Most of those were relaxed by a learned potential and then loosely by DFT, which in a few left the potential's cell as it was.", "In our tests the cohesive energies of 22 transition metals missed by 0.4 eV per atom on average, and a compound carries its elements' errors in proportion.", "The states at the Fermi level are averaged over about 0.1 eV.", "The formation energy is relative to ω-Ti (lower in r²SCAN than its usual form), ferromagnetic bcc Fe and fcc Au.", "Our list of phases has no other structure of this formula, so none was compared.", "r²SCAN puts the magnetic metals Cr, Fe and Co too low in energy beside many of their compounds, so one that has been made can seem unstable, most of all where that element is among its competing phases. In our tests, the formation energies of CoSb, Co₂P, Zr₂Co, HfCo₂, FeGe, FeSi and Cr₃Si lay about 0.1 to 0.2 eV per atom above measured ones, but those of Pt's alloys with Cr or Fe (CrPt₃, FePt, FePt₃ and Fe₃Pt) lay about as far below.", "r²SCAN can give a metal moments that are too large, or that the real one lacks, and can choose the wrong order."], "caution": "Some of these results are doubtful; see the notes after them.", "values": {"formation_energy_eV_per_atom": -0.325, "energy_above_hull_meV_per_atom": 33, "cohesive_energy_eV_per_atom": 4.69, "band_gap_eV": 0.0, "states_at_fermi_level_per_eV_per_atom": 0.71, "unenhanced_sommerfeld_coefficient_mJ_per_K2_per_mol_of_atoms": 1.66, "density_g_per_cm3": 9.44, "volume_Å3_per_atom": 15.33, "magnetic_order": "antiferromagnetic", "kind_of_order_is_decided_in_this_method": true, "net_moment_μB_per_formula_unit": 0.0, "formation_energy_with_spin_orbit_eV_per_atom": -0.345, "band_gap_with_spin_orbit_eV": 0.0, "states_at_fermi_level_with_spin_orbit_per_eV_per_atom": 0.71, "dimensions_of_bonding": 3, "is_polar": false, "nearest_neighbours_Å": {"Ti–Fe": 2.6, "Ti–Au": 2.83}, "neighbours": {"Ti": "4 Fe at 2.60 Å, 4 Au at 2.83 Å and 5 Ti (1 at 2.86 and 4 at 3.07 Å)", "Fe": "8 Ti at 2.60 Å [cube]", "Au": "8 Ti at 2.83 Å and 4 Au at 3.07 Å"}, "shortest_distances_of_other_pairs_Å": {"Fe–Fe": 3.07, "Fe–Au": 3.24}, "lowest_mixture_of_other_formulas": [{"formula": "TiAu", "space_group": "Pmma", "share_of_atoms": 0.375, "formation_energy_eV_per_atom": -0.478, "structure_is_from": "the Materials Project"}, {"formula": "TiFe2", "space_group": "Fd-3m", "share_of_atoms": 0.375, "formation_energy_eV_per_atom": -0.218, "structure_is_by_analogy": true}, {"formula": "Ti3Au", "space_group": "Pm-3n", "share_of_atoms": 0.25, "formation_energy_eV_per_atom": -0.387, "structure_is_from": "the Materials Project"}], "energy_above_that_mixture_meV_per_atom": 33}, "structure": {"cell": {"a": 3.074, "c": 6.486}, "sites": [["Ti", "2g", 0, 0, 0.2202], ["Fe", "1c", 0.5, 0.5, 0], ["Au", "1d", 0.5, 0.5, 0.5]], "relaxed_in": "r²SCAN", "before_relaxation": {"source": "a calculated one from the Alexandria database", "space_group": "P4/mmm", "cell": {"a": 2.912, "c": 7.105}, "sites": [["Ti", "2g", 0, 0, 0.2118], ["Fe", "1c", 0.5, 0.5, 0], ["Au", "1d", 0.5, 0.5, 0.5]]}}, "notes_on_the_results": {"notes": ["The TiFe₂ in the mixture lies 7 meV per atom below a measured form, which is in space group P6_3/mmc (COD 1539904).", "Against the structure on which the magnetic orders were first compared, the lowest one's relaxation strains the crystal by up to 2.0%."]}, "run_times": {"relaxation_and_ground_state": ["The learned potential PET-OMat, first guess at the structure, which DFT may not use (4 atoms): 8 s on 4 vCPUs (AMD EPYC).", "Our DFT code, r²SCAN single point, 8 runs (spin-polarised): from 10 s (4 atoms, 144 k-points) to 71 s (8 atoms, 384 k-points, light settings) on 4 vCPUs (AMD EPYC), summing to 3.4 min.", "Our DFT code, r²SCAN relaxation, 2 runs (4 atoms, spin-polarised): 11 s (576 k-points, 4 steps) and 15 s (648 k-points, 8 steps) on 4 vCPUs (AMD EPYC).", "Our DFT code, r²SCAN relaxation, 4 runs (spin-polarised): from 14 s (8 atoms, 288 k-points, 6 steps) to 41 s (8 atoms, 288 k-points, 11 steps) on 16 vCPUs (AMD EPYC), summing to 94 s.", "Our DFT code, r²SCAN single point, 16 runs (light settings): from 6 s (4 atoms, 726 k-points) to 61 s (16 atoms, 196 k-points, spin-polarised) on 4 vCPUs (AMD EPYC), summing to 4.9 min.", "Our DFT code, r²SCAN single point, 2 runs (spin-polarised): 19 s (8 atoms, 1,734 k-points) and 22 s (16 atoms, 192 k-points, light settings) on 16 vCPUs (AMD EPYC).", "Our DFT code, r²SCAN single point with band energies (8 atoms, 1,734 k-points, bands at 198 k-points, spin-polarised): 23 s on 16 vCPUs (AMD EPYC).", "Our DFT code, r²SCAN single point with density of states (8 atoms, 200 k-points, 1,600-point k-mesh for the density of states, spin-polarised): 12 s on 16 vCPUs (AMD EPYC).", "Our DFT code, r²SCAN+SOC single point with density of states (8 atoms, 200 k-points, 1,600-point k-mesh for the density of states): 32 s on 16 vCPUs (AMD EPYC).", "Together these used 89 vCPU-minutes."]}}